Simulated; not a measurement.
{"material": "amorphous Sb₂₅Ge₁₉In₁₁Se₄₅", "family": "selector and phase-change alloys", "design": {"base": "Se", "second": "Sb", "second_percent": 25, "third": "Ge", "third_percent": 19, "fourth": "In", "fourth_percent": 11}, "nominal_atomic_percent": {"Ge": 19.0, "In": 11.0, "Sb": 25.0, "Se": 45.0}, "method": "One cell of this glass, which learned potentials quenched from the melt and DFT then relaxed. One cell's values scatter about the glass's. The melts were cooled under a load, which was chosen to bring six trial glasses near their measured densities. So fast a quench leaves more disorder than a real glass has, and the composition may really crystallise or unmix. VASP then calculated the cells in r²SCAN+rVV10 at one k-point, without spin. A cell counts as relaxed if no force is over 0.15 eV/Å. A learned potential proposes how the ions follow a strain or a field, and directions in which it slides are pinned. That can leave one cell's modulus a fifth too high. The moduli are Voigt's averages, an upper bound. Neighbours are counted within 0.4 Å of the sum of their covalent radii but not across four-membered rings, and their means are over the atoms. The mean bond length averages each kind of bond's median. The formation energy is from the elements' crystals and molecules, whose runs had their own cutoff and k-meshes, with no correction. The electrons' responses are plain r²SCAN's. The spectrum is of independent electrons on a finer mesh, with the empty bands raised by HSE06's shift. Tauc's line is fitted where α is 100,000 to 400,000 per cm. The index is at 1550 nm, from that spectrum alone. The index leaves out the defects' absorption, below the Tauc gap or under 0.25 eV in r²SCAN. A nearly gapless cell's index can be a fifth from the others'.", "check_against_measurements": {"summary": "Against measurements on chalcogenide films and glasses, this method's mean error, and its root-mean-square error in a change, were: density 3% low and 4% (32 cases, and 1 with no value); Young's modulus 14% low and 20% (32 cases); index 7% high and 11% (18 cases); dielectric constant κ 4% high and 24% (8 cases, and 2 with no value); Tauc gap 22% low and 29% (27 cases). Over amorphous materials of all sorts, they were 1% high and 2% for 50 bond lengths, and 1% high and 13% for 53 coordination numbers. Between like materials the Tauc gap did no better than predicting no change. There were too few cases to judge dielectric constant κ. No formation energy or thermal conductivity was compared.", "properties": {"density": {"bar": "met", "least_change_taken_as_resolved": "10%"}, "Young's modulus": {"bar": "missed, with an error in a change of 20%, against a bar of 13% and 44% for predicting no change", "least_change_taken_as_resolved": "22%"}, "refractive index": {"bar": "missed, with an error in a change of 11%, against a bar of 3.5% and 22% for predicting no change", "least_change_taken_as_resolved": "13%"}, "mean bond length": {"bar": "missed, with an error in a change of 2.7% among films, against a bar of 2% and 22% for predicting no change", "least_change_taken_as_resolved": "4%"}, "mean coordination number": {"bar": "missed, with an error in a change of 13% (15% among films), against a bar of 10% and 69% for predicting no change", "least_change_taken_as_resolved": "17%"}}, "failed": {"Tauc gap, between like materials": "an error in a change of 29%, against a bar of 9% and 24% for predicting no change"}}, "atoms_in_the_cell": {"Ge": 19, "In": 11, "Sb": 25, "Se": 45}, "density_g_per_cm3": 5.33, "youngs_modulus_gpa": 29.901, "mean_coordination": 3.12, "mean_bond_length_angstrom": 2.663, "formation_energy_ev_per_atom": -0.187, "bulk_modulus_gpa": 22.303, "shear_modulus_gpa": 11.712, "failures": [], "structure_from_the_learned_potential": {"cubic_cell_side_angstrom": 14.117, "positions_angstrom": {"Ge": [[9.034, 3.754, 12.809], [11.159, 10.227, 9.015], [3.103, 0.922, 0.116], [4.082, 9.146, 8.595], [9.074, 10.493, 10.299], [2.702, 1.682, 8.328], [6.5, 1.479, 12.631], [12.614, 5.0, 13.126], [13.889, 4.556, 4.213], [12.817, 11.166, 7.44], [12.277, 3.218, 11.316], [12.521, 9.585, 10.95], [1.798, 0.431, 3.348], [10.24, 13.404, 7.816], [3.897, 4.177, 11.667], [11.327, 11.897, 4.288], [10.064, 8.831, 0.109], [13.419, 1.082, 1.045], [0.753, 5.316, 9.549]], "In": [[12.903, 2.048, 7.463], [0.695, 11.881, 14.116], [5.579, 0.337, 3.039], [10.396, 6.513, 9.982], [0.215, 1.476, 11.467], [4.942, 7.553, 3.237], [8.647, 8.89, 6.579], [1.66, 7.832, 5.252], [8.398, 4.451, 9.556], [12.076, 7.724, 4.468], [10.298, 12.72, 13.986]], "Sb": [[1.264, 9.462, 2.918], [5.929, 8.715, 14.061], [8.198, 10.815, 2.87], [0.999, 7.005, 1.464], [4.038, 2.293, 4.492], [10.256, 0.655, 3.401], [1.171, 11.337, 8.48], [7.653, 3.823, 4.578], [2.207, 7.547, 11.587], [5.497, 3.831, 6.472], [5.051, 12.896, 10.558], [9.672, 5.167, 6.104], [9.957, 3.326, 2.349], [6.799, 2.236, 8.48], [3.948, 10.795, 5.169], [8.13, 13.576, 1.901], [2.322, 4.175, 7.549], [4.598, 1.629, 10.257], [12.602, 3.536, 1.393], [9.035, 13.074, 11.153], [5.056, 6.979, 7.192], [6.306, 7.389, 11.554], [8.385, 1.175, 5.494], [7.267, 13.075, 8.674], [3.973, 0.234, 6.455]], "Se": [[7.005, 4.709, 11.91], [3.949, 5.425, 9.447], [10.9, 8.132, 7.843], [1.363, 4.007, 11.613], [8.001, 10.335, 14.068], [6.171, 13.188, 12.924], [2.316, 14.073, 12.24], [5.938, 12.284, 4.614], [7.461, 6.779, 8.034], [12.815, 13.999, 13.208], [1.721, 8.729, 7.936], [12.385, 13.326, 6.469], [7.343, 10.35, 8.698], [11.747, 10.381, 13.077], [8.986, 8.355, 11.454], [12.747, 7.233, 11.029], [12.55, 7.101, 1.973], [11.397, 13.315, 10.005], [6.787, 6.91, 1.589], [4.907, 2.421, 0.163], [13.784, 13.473, 2.648], [10.238, 5.605, 13.495], [6.066, 8.761, 5.381], [4.024, 9.456, 11.007], [4.382, 11.385, 7.795], [9.202, 11.29, 5.466], [3.449, 13.285, 1.713], [9.489, 7.261, 4.487], [11.467, 3.86, 4.676], [0.984, 8.7, 13.584], [10.138, 1.809, 7.485], [0.557, 2.609, 5.637], [12.586, 4.2, 9.091], [3.78, 9.773, 2.366], [3.289, 5.951, 4.355], [2.044, 12.917, 5.371], [3.898, 6.332, 13.132], [0.534, 10.679, 10.93], [13.69, 6.383, 6.064], [8.492, 2.059, 0.225], [9.968, 2.449, 11.032], [0.616, 0.569, 8.965], [12.965, 10.143, 5.218], [1.427, 2.334, 0.97], [10.709, 10.52, 2.066]]}}, "structure_relaxed_by_dft": {"cubic_cell_side_angstrom": 14.226, "positions_angstrom": {"Ge": [[9.014, 3.787, 12.866], [11.336, 10.351, 9.023], [3.174, 0.938, 0.154], [4.064, 9.097, 8.666], [9.253, 10.589, 10.345], [2.72, 1.665, 8.446], [6.546, 1.435, 12.741], [12.611, 5.034, 13.202], [13.975, 4.618, 4.323], [12.958, 11.285, 7.378], [12.298, 3.207, 11.397], [12.692, 9.71, 10.959], [1.92, 0.279, 3.393], [10.386, 13.432, 7.91], [3.763, 4.163, 11.849], [11.337, 11.919, 4.159], [10.132, 8.847, 13.806], [13.648, 1.189, 1.079], [0.634, 5.376, 9.568]], "In": [[13.008, 1.986, 7.574], [0.758, 12.09, 14.017], [5.559, 0.33, 3.118], [10.544, 6.586, 10.07], [0.243, 1.586, 11.582], [4.959, 7.591, 3.247], [8.671, 8.959, 6.616], [1.627, 7.941, 5.297], [8.459, 4.603, 9.587], [12.121, 7.835, 4.449], [10.568, 12.864, 0.208]], "Sb": [[1.289, 9.555, 2.958], [6.068, 8.911, 0.016], [8.195, 10.939, 2.927], [0.93, 7.1, 1.489], [3.932, 2.267, 4.537], [10.362, 0.671, 3.32], [1.204, 11.415, 8.493], [7.815, 3.773, 4.67], [2.149, 7.596, 11.684], [5.592, 3.76, 6.48], [5.156, 13.067, 10.612], [9.861, 5.171, 6.173], [10.018, 3.342, 2.242], [6.955, 2.281, 8.521], [4.023, 10.735, 5.276], [8.094, 13.753, 1.992], [2.273, 4.161, 7.697], [4.724, 1.703, 10.316], [12.689, 3.616, 1.352], [9.175, 13.139, 11.277], [5.08, 6.831, 7.312], [6.014, 7.4, 11.754], [8.537, 1.105, 5.513], [7.442, 13.196, 8.789], [3.975, 0.224, 6.543]], "Se": [[7.001, 4.717, 11.897], [3.997, 5.404, 9.635], [10.967, 8.255, 7.886], [1.209, 4.18, 11.778], [8.159, 10.448, 14.083], [6.216, 13.226, 13.002], [2.427, 0.092, 12.317], [5.92, 12.328, 4.672], [7.501, 6.881, 8.191], [13.005, 0.028, 13.323], [1.653, 8.777, 8.017], [12.507, 13.473, 6.528], [7.48, 10.454, 8.749], [11.744, 10.637, 12.955], [9.008, 8.457, 11.443], [12.842, 7.368, 11.227], [12.591, 7.186, 1.957], [11.513, 13.391, 10.112], [6.836, 6.991, 1.574], [5.053, 2.349, 0.281], [13.934, 13.646, 2.688], [10.218, 5.658, 13.568], [6.066, 8.706, 5.483], [3.989, 9.472, 11.113], [4.423, 11.35, 7.884], [9.221, 11.349, 5.454], [3.522, 13.326, 1.664], [9.541, 7.255, 4.551], [11.573, 3.839, 4.689], [1.045, 8.814, 13.735], [10.226, 1.738, 7.569], [0.608, 2.714, 5.852], [12.627, 4.202, 9.133], [3.793, 9.801, 2.359], [3.291, 6.045, 4.483], [2.091, 12.95, 5.429], [3.922, 6.415, 13.261], [0.616, 10.81, 10.978], [13.72, 6.496, 6.091], [8.619, 2.023, 0.178], [9.97, 2.506, 11.041], [0.631, 0.556, 9.104], [13.05, 10.256, 5.161], [1.546, 2.394, 1.044], [10.711, 10.447, 2.207]]}}, "run_times": ["melt and quench on a learned NEP in LAMMPS, and an anneal on PET-MAD-S 1.6, 6 runs (100 atoms): 1,793 to 2,315 s each on 4 vCPUs (AMD EPYC).", "r²SCAN+rVV10 relaxation in VASP, 6 runs (100 atoms): 319 to 1,311 s each on 16 vCPUs (AMD EPYC, Intel Xeon).", "r²SCAN response to a field in VASP, 2 runs (100 atoms): 1,519 to 3,814 s each on 16 vCPUs (AMD EPYC).", "r²SCAN+rVV10 force constants in VASP, 2 runs (100 atoms): 511 to 663 s each on 16 vCPUs (AMD EPYC, Intel Xeon).", "r²SCAN+rVV10 elastic constants in VASP, 6 runs (100 atoms): 801 to 5,707 s each on 16 vCPUs (AMD EPYC).", "HSE06 levels in VASP, 4 runs (100 atoms): 249 to 293 s each on 16 vCPUs (AMD EPYC).", "r²SCAN optical spectrum in VASP, 4 runs (100 atoms): 398 to 819 s each on 16 vCPUs (AMD EPYC, Intel Xeon).", "r²SCAN response to a field in VASP, with no result, 2 runs: 172 to 8,274 s each on 16 vCPUs (AMD EPYC)."]}